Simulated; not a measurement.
{"formula": "Li2NbS3", "space_group": "P-1", "property": "effective masses", "method": {"name": "r²SCAN without spin–orbit coupling or phonons, as the bare bands' conductivity masses, averaged over each edge's carriers at 300 K", "program": "The DFT code and BoltzTraP2 26.3.1"}, "notes": ["A carrier's mass is the harmonic mean over directions.", "The distance to the next band is the least at one k-point, among the states within 0.1 eV of the edge.", "Coordinates of k are in the reciprocal axes of the conventional cell."], "caution": "Some of these results are doubtful; see the notes after them.", "values": {"electron_mass_mₑ": 1.1, "electron_masses_by_direction_mₑ": {"at 23° from [1−10]": 0.62, "at 9° from [01−1]": 0.99, "at 2° from [111]": 9.0}, "electron_density_of_states_mass_mₑ": 1.6, "effective_density_of_conduction_states_at_300_K_per_cm3": 5.3e+19, "conduction_bottom_at": "zone-boundary point k = (0, 0.5, 0)", "distance_to_the_next_conduction_band_eV": 0.31, "hole_mass_mₑ": 2.2, "hole_masses_by_direction_mₑ": {"at 16° from [11−1]": 1.4, "at 6° from [101]": 2.1, "at 13° from [1−1−1]": 7.1}, "hole_density_of_states_mass_mₑ": 4.5, "effective_density_of_valence_states_at_300_K_per_cm3": 2.4e+20, "valence_top_at": "near k = (0.03, −0.11, 0.28)", "distance_to_the_next_valence_band_eV": 0.74}, "structure": {"cell": {"a": 6.174, "b": 6.176, "c": 6.456, "alpha": 81.76, "beta": 70.64, "gamma": 60.64}, "sites": [["Li", "1a", 0, 0, 0], ["Li", "1f", 0.5, 0, 0.5], ["Li", "2i", 0.135, 0.6852, 0.4989], ["Nb", "2i", 0.3594, 0.3606, 0.0013], ["S", "2i", 0.0732, 0.3523, 0.7714], ["S", "2i", 0.2761, 0.9968, 0.2288], ["S", "2i", 0.4254, 0.6594, 0.7408]], "relaxed_in": "r²SCAN", "starting_structure": "a calculated one from the Materials Project"}, "ground_state": {"method": "r²SCAN", "program": "dft", "energy_above_hull_meV_per_atom": 44, "magnetic_order": "none"}, "notes_on_the_results": {"notes": ["The gap of these bands, 0.47 eV, is well under HSE06's with spin–orbit coupling, 1.07, so their edges may be other states than the real ones, or have other shapes.", "The remaining notes are on the crystal's structure and ground state.", "In r²SCAN, a gap as narrow as this crystal's is often half the real one, or less."], "on_the_method": {"known_error": "These bands' gap is far from HSE06's, which our tests don't cover, and a light band's mass can then be off by a factor of two or more."}}, "run_times": {"this_property": ["r²SCAN single point with band energies, 5 runs (12 atoms, 5×5×5 k-mesh): from 10 s (bands at 268 k-points) to 12 s (bands at 320 k-points) on 16 vCPUs (Intel Xeon), summing to 55 s.", "r²SCAN single point with band energies (12 atoms, 5×5×5 k-mesh, bands at 1 k-point): 13 s on 4 vCPUs (Intel Xeon).", "BoltzTraP2, band interpolation and Boltzmann transport (12 atoms, 3 bands, 669 irreducible k-points): 9 s on 4 vCPUs (Intel Xeon).", "Together these used 16 vCPU-minutes."]}}